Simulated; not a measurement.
{"formula": "LaNi2SnSb", "space_group": "P4/nmm", "property": "Mössbauer parameters", "of": {"nucleus": "121Sb"}, "method": {"name": "r²SCAN", "program": "dft", "known_error": "In our tests its isomer shifts missed 16 measured ones by 0.5 mm/s on average, and its quadrupole couplings missed 83 measured ones of various elements, three of them Sb's, by 10% in the median."}, "notes": ["The parameters are for atoms at rest. Velocities are for the γ ray of 37.13 keV. The coupling is eQVzz, for the ground level's tabulated quadrupole moment Q of −543 mb (Stone, IAEA, INDC(NDS)-0833, 2021).", "The isomer shift is against InSb, from the density at the nucleus by a straight line that is fitted to the measured shifts of 16 sites. In our tests that line put InSb itself at +0.47 mm/s, and not at zero. How well it ranks similar crystals hasn't been tested.", "Spin–orbit coupling is left out, which can move the gradients at and beside Sn and Sb. In our tests it moved some heavy elements' by next to nothing, and Bi's in Bi₂Se₃ by over half."], "values": {"sites": {"Sb": {"isomer_shift_mm_per_s": 2.17, "quadrupole_coupling_mm_per_s": -1.11, "Vzz_1e21_V_per_m2": 2.53, "asymmetry": 0, "Vzz_axis": "along c (towards a neighbouring Ni)"}}}, "structure": {"origin_choice": 2, "cell": {"a": 4.42, "c": 10.278}, "sites": [["La", "2c", 0.25, 0.25, 0.2397], ["Ni", "2a", 0.75, 0.25, 0], ["Ni", "2c", 0.25, 0.25, 0.6293], ["Sn", "2b", 0.75, 0.25, 0.5], ["Sb", "2c", 0.25, 0.25, 0.8742]], "relaxed_in": "r²SCAN", "starting_structure": "a calculated one from the Open Quantum Materials Database"}, "ground_state": {"method": "r²SCAN", "program": "dft", "energy_above_hull_meV_per_atom": 8, "magnetic_order": "none"}, "notes_on_the_results": {"notes": ["By Löwdin's projections, Sb's valence shell holds 1.54 s and 3.75 p electrons, of which the p orbital along the axis of Vzz holds 1.23 electrons, and the two across it 1.26 each on average. These counts move charge from anions to cations, so they compare only between sites with like neighbours, and to about 0.03 electron. In our tests an imbalance of under 0.2 electron followed the gradient poorly. In a few test crystals an s electron was worth about −19 mm/s of shift, and a p electron +1."]}, "run_times": {"this_property": ["r²SCAN single point with electric field gradients, 2 runs (10 atoms): 11 s (968 k-points) and 27 s (1,960 k-points) on 16 vCPUs (AMD EPYC).", "r²SCAN single point (10 atoms, 432 k-points): 38 s on 4 vCPUs (AMD EPYC).", "Together these used 13 vCPU-minutes."]}}